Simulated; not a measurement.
{"formula": "Pd2AuBi", "space_group": "Fm-3m", "property": "surface energy and work function", "of": {"face": "(1 1 0)", "termination": "Pd2AuBi, with Pd2AuBi at 2.34 Å beneath it as cut"}, "method": {"name": "r²SCAN on a slab", "program": "dft", "known_error": "In our r²SCAN tests, work functions were 0.2 eV too low on average and up to 0.7 (37 faces of 16 crystals), and five elements' mean surface energies within 21% of measurement; compounds' are untested."}, "notes": ["The surface stress is rough: in our test on one face of a metal, it went from 0.8 to 1.9 N/m with the mesh and the thickness.", "The cut breaks 12.9 Au–Bi (3.32 Å), 12.9 Pd–Au (2.87 Å), 12.9 Pd–Bi (2.87 Å) and 12.9 Pd–Pd (3.32 Å) bonds per nm², for the two new faces together.", "The slab is bare and stoichiometric. A learned potential (PET-OMat) chose its cut and starting positions, from which r²SCAN relaxed it. A reconstruction may have been missed, and no other thickness was tried.", "The values leave out spin–orbit coupling."], "values": {"surface_energy_J_per_m2": 0.8, "work_function_eV": 4.64, "tensile_surface_stress_averaged_over_directions_N_per_m": 2.2, "outer_atoms_move_out_from_slab_middle_A": {"Pd": -0.2, "Au": -0.03, "Bi": 0.18}}, "structure": {"cell": {"a": 6.631}, "sites": [["Pd", "8c", 0.25, 0.25, 0.25], ["Au", "4a", 0, 0, 0], ["Bi", "4b", 0.5, 0.5, 0.5]], "relaxed_in": "r²SCAN", "starting_structure": "a calculated one from the Materials Project", "slab": {"atoms": 28, "thickness_A": 16.4, "surface_cell": {"a": 4.69, "b": 6.63, "gamma": 90.0}}}, "ground_state": {"method": "r²SCAN", "program": "dft", "energy_above_hull_meV_per_atom": 25, "magnetic_order": "none"}, "run_times": {"this_property": ["The learned potential PET-OMat, first guess at the structure, which DFT may not use (4 atoms): 11 s on 4 vCPUs (AMD EPYC).", "The learned potential PET-OMat, screening and relaxations of candidate slabs, 3 runs (at most 112 atoms): from 22 s (1 face) to 71 s (8 faces) on 16 vCPUs (Intel Xeon), summing to 2.0 min.", "r²SCAN relaxation in a fixed cell, 6 runs (cell with vacuum): from 13 s (16 atoms, 64 k-points, 4 steps) to 69 s (40 atoms, 36 k-points, 5 steps) on 16 vCPUs, summing to 4.0 min.", "r²SCAN single point, 7 runs: from 11 s (16 atoms, 144 k-points, cell with vacuum) to 2.4 min (40 atoms, 81 k-points, cell with vacuum) on 16 vCPUs, summing to 8.2 min.", "r²SCAN single point, 4 runs: from 24 s (4 atoms, 2,448 k-points) to 60 s (8 atoms, 1,620 k-points) on 4 vCPUs (AMD EPYC), summing to 2.9 min.", "Together these used 4.0 vCPU-hours.", "These runs were for 6 cuts of its faces together."]}}